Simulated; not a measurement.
{"formula": "Sn3Ir2S3", "space_group": "R-3", "property": "orbital make-up of the electronic states", "method": {"name": "r²SCAN, with Löwdin's projections of the states", "program": "our DFT code", "known_error": "In our tests on 61 crystals, our DFT code and VASP agreed within 0.05 eV on a centre and 1 point on a share nine times in ten, but another choice of orbitals often changes a share by 10 to 60% of itself, and typically moves a centre by 0.1 eV, or by 0.3 for an early metal's d and 0.7 for a metal's p."}, "notes": ["Our DFT code projects the states on free atoms' orbitals, made orthogonal by Löwdin's method, and our own script averages over energy, so counts and shares are approximate.", "A shell's centre is the mean energy of the middle 80% of its filled states, over all its element's atoms, and its marks are the means around their 10% and 90% points. Its count includes its share of the bonds, so a formally empty shell has one too.", "Energies are from the valence-band top, and states are counted down to −12 eV, or −17 for Sn 5s, Sn 5p and S 3p. A shell may have gaps between its marks, so its centre is a mean and needn't be a level. Weight in a distant band can pull a mark far out, and the centre too.", "The shares of the highest filled and the lowest empty state are means over any states that are degenerate with them. Those within 0.3 eV can differ, since a flatter band nearby can outweigh that state.", "The rest of the states lies in shells that aren't named, such as most elements' outer s, or in no orbital, as between the atoms. Most metals' empty p shells aren't projected on, so their neighbours' counts and shares take in part of that weight.", "These states are calculated without spin–orbit coupling, which would split Ir 5d and Sn 5p."], "structure": {"cell": {"a": 12.376, "c": 15.187}, "sites": [["Sn", "18f", 0.0163, 0.1768, 0.3395], ["Sn", "18f", 0.0587, 0.6008, 0.6031], ["Ir", "6c", 0, 0, 0.2416], ["Ir", "18f", 0, 0.4983, 0.2414], ["S", "18f", 0.0178, 0.1819, 0.8348], ["S", "18f", 0.0517, 0.6002, 0.1002]], "relaxed_in": "r²SCAN", "starting_structure": "a calculated one from the Alexandria database"}, "values": {"filled_shells": {"Sn 5s": {"electrons_per_atom": 1.5, "centre_eV": -7.47, "lower_mark_eV": -10.2, "upper_mark_eV": -3.3}, "Sn 5p": {"electrons_per_atom": 2.2, "centre_eV": null, "lower_mark_eV": null, "upper_mark_eV": -1.3}, "Ir 5d": {"electrons_per_atom": 8.0, "centre_eV": -2.97, "lower_mark_eV": -5.7, "upper_mark_eV": -1.4}, "S 3p": {"electrons_per_atom": 4.5, "centre_eV": -4.39, "lower_mark_eV": -7.2, "upper_mark_eV": -1.5}}, "shares_within_0.3_eV_of_the_valence_band_top_percent": {"S 3p": 43, "Sn 5p": 26, "Ir 5d": 20, "Sn 5s": 2, "the rest": 9}, "shares_within_0.3_eV_of_the_conduction_band_bottom_percent": {"Ir 5d": 31, "Sn 5p": 30, "S 3p": 13, "Sn 5s": 10, "the rest": 15}, "shares_of_the_highest_filled_state_percent": {"S 3p": 50, "Sn 5p": 25, "Ir 5d": 18, "the rest": 7}, "shares_of_the_lowest_empty_state_percent": {"Ir 5d": 40, "Sn 5s": 22, "Sn 5p": 14, "S 3p": 5, "the rest": 20}}, "ground_state": {"method": "r²SCAN", "program": "our DFT code", "energy_above_hull_meV_per_atom": 0, "magnetic_order": "none"}, "notes_on_the_results": {"notes": ["Part of Sn 5p lies far down, among the s bands, which pull its lower mark down to −10.6 eV, and can pull its centre too, which comes out at −3.98 eV, so neither is given as a value.", "The remaining notes are on the crystal's structure and ground state.", "At its size, the gap in r²SCAN is typically 20 to 40% too narrow, by our tests, and can be under half the real one."]}, "run_times": {"this_property": ["Our DFT code, r²SCAN single point with density of states (32 atoms, 4×4×4 k-mesh, 7×7×7 k-mesh for the density of states): 72 s on 16 vCPUs (AMD EPYC)."]}}